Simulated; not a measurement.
{"formula": "MgN2I2", "space_group": "C2/m", "property": "spin–orbit splittings at the band edges", "method": {"name": "r²SCAN with spin–orbit coupling", "program": "dft", "known_error": "In our tests on 11 semiconductors with no atom heavier than tellurium, r²SCAN's split-off energies were typically 5% under the measured ones (in Carrier and Wei, arXiv:cond-mat/0403409), while its gaps are usually too narrow, and its spin splittings have had only one test against measurement (Sakano et al., arXiv:1205.3005)."}, "notes": ["The bands, and so the gap, were made self-consistent with spin–orbit coupling, with no atom moved.", "The crystal has an inversion, which with time reversal keeps every level twofold, so no band's spins are split.", "Coordinates of k are in the reciprocal axes of the conventional cell.", "The remaining notes are on the crystal's structure and ground state.", "The gap in r²SCAN+rVV10 is typically 20 to 30% too narrow, by our tests.", "With spin–orbit coupling a gap in r²SCAN+rVV10 is usually too narrow, so it needn't be nearer the real one than the gap without."], "structure": {"cell": {"a": 7.175, "b": 4.149, "c": 10.142, "beta": 98}, "sites": [["Mg", "2a", 0, 0, 0], ["N", "4i", 0.0603, 0, 0.4724], ["I", "4i", 0.366, 0, 0.1664]], "relaxed_in": "r²SCAN+rVV10", "starting_structure": "a calculated one from the Alexandria database"}, "values": {"r²SCAN_gap_without_the_coupling_eV": 4.15, "r²SCAN_gap_with_the_coupling_eV": 3.8, "valence_top_at": "Γ", "conduction_bottom_at": "zone-boundary point k = (0.5, 0.5, 0)", "valence_spin_splitting_meV": 0, "valence_spin_splitting_coefficient_α_eV_Å": 0, "conduction_spin_splitting_meV": 0, "conduction_spin_splitting_coefficient_α_eV_Å": 0}, "ground_state": {"method": "r²SCAN+rVV10", "program": "dft", "energy_above_hull_meV_per_atom": 11, "magnetic_order": "none"}, "notes_on_the_results": {"notes": ["Without the coupling, neither edge is a threefold level that lies clear of the other bands, so no split-off energy is given."]}, "run_times": {"this_property": ["r²SCAN single point, 2 runs (5 atoms): 7 s (72 k-points) and 24 s (243 k-points) on 4 vCPUs (Intel Xeon).", "r²SCAN single point with band energies, 2 runs (5 atoms, 72 k-points): 11 s (bands at 12 k-points) and 22 s (bands at 126 k-points) on 4 vCPUs (Intel Xeon).", "r²SCAN+SOC single point with band energies (5 atoms, 72 k-points, with a search for the band edges over many further k-points): 8 s on 16 vCPUs (Intel Xeon).", "Together these used 6.4 vCPU-minutes."]}}